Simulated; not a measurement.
{"property": "core-level binding energies and their shifts (XPS)", "surface": "bare cubic TaN(100), distorted", "species": "The face's own top atoms, with nothing added.", "structure_from": "r²SCAN+rVV10 in our DFT code relaxed it.", "series": ["Core levels of the bare (100) faces of cubic nitrides and carbides, changing the compound"], "slab": "The slab was cut from the bulk crystal, with 3 atomic layers. The lowest is held at the bulk's places. The best arrangements from annealing with the learned potential PET-MAD-S were at most 0.01 eV lower in DFT. Here its cell has 48 Ta and 48 N in all, on 1.54 nm². Real cubic TaN has vacancies. This perfect, thin slab distorts, which lifts one top N in four and lowers the energy by about 0.17 eV for each top Ta. That pattern is this cell's, not a measured one, and an adsorbate can change it. The clean face is metastable, as a rearranged form of a slab of 64 atoms lies about 0.9 eV lower in r²SCAN+rVV10.", "definition": "A binding energy is the energy that takes one electron out of that atom's core shell, with the other electrons relaxed and the nuclei held, as in the main line of an X-ray photoelectron spectrum (XPS). It counts from the Fermi level. For a shift from a gas, the clean face's work function is added. A shift is this line less the other, so that a positive one is a higher binding energy. Its initial-state part is the change in the depth of the shell's Kohn–Sham level without a hole, and its final-state part is the rest, which is negative where the hole is better screened. Satellites, multiplets and vibrations are left out.", "method": "Plane-wave PAW DFT in VASP 6.6.1, in r²SCAN, RPBE and PBEsol, all on that one structure, with a cutoff of 450 eV, real-space projectors, Gaussian smearing of 0.15 eV, a Γ-centred 3×3 mesh, and the Coulomb kernel cut off across the vacuum. The PAW files are Ta_pv and N_GW. Each energy is the difference of two self-consistent total energies, with and without the hole (ΔSCF). The hole is spherical and has no spin, and the rest of the core is frozen. The runs have no spin. The electron goes to the Fermi level. Our own classical correction, for a charge and its mirror image with the calculated dipole, takes out the repulsion of the hole's periodic images. Charges are Bader's, from critic2, and count the hole's own. They're only a rough guide to a shift, since a hole makes its atom's basin swell, and the border between two atoms of one element moves easily. A bond here is a distance within about 0.4 Å of the sum of two covalent radii.", "scale": "The calculation gives only differences, so each functional is made to match one measured line of each element, which no shift depends on: N 1s at 405.52 eV in NH3 gas (as given by Jana and Herbert, 2023); Ta 4f7/2 at 21.6 eV from the Fermi level in tantalum (as given by the X-Ray Data Booklet).", "known_errors": "Our lab check was on faces of metals, clean and with atoms or small molecules. r²SCAN missed 19 measured shifts of the substrate's own top atoms by 0.07 eV on average, or 20% of their mean size (RPBE by 0.06 eV and PBEsol by 0.06 eV), and by 0.1 at most, and had the right sign in 15 of the 15 of 0.2 eV or more. It missed 34 binding energies by 0.20 eV on average, or 0.05% (RPBE by 0.26 eV and PBEsol by 0.27 eV), and by 0.7 at most. In a change of those from one species or surface to another it missed by 0.29 eV, or 23% of the changes' mean size. That met our own marks. It had no case like this one, with such a species on this sort of substrate, so these values' errors may be larger. The scale of Ta is set in a metallic crystal, and carries over to other materials less well. On such scales r²SCAN's binding energies of gases were off from measurements by -0.1 to +0.1 eV for Sn, -1.2 to -0.3 eV for Ti, -1.1 to -0.3 eV for Cr, +0.3 to +0.4 eV for Fe and +0.2 to +0.9 eV for Co (at most 0.3%), and no other element was tested. A distance between such a line and another element's has that error too, and shifts between like compounds should be surer. On the molecules by which we chose the PAW files, r²SCAN's shifts differed on average from those of all-electron PySCF, whose whole core relaxes, by 0.04 eV for N (1%; 8 molecules; 0.02 eV in the final-state part alone) and 0.19 eV for Ta (6%; 3 molecules; 0.07 eV in the final-state part alone). In tests on Al, Cu or Ru, a line moved by 0.02 eV on average and 0.07 at most with the holes twice as far apart, at the same coverage (6 holes, in PBEsol); by 0.01 eV on average and 0.02 at most with a finer k-mesh (6 holes, in PBEsol); by 0.04 eV on average and 0.14 at most with a cutoff of 600 eV and exact projectors (6 holes, in r²SCAN). At the top of a tall species the holes' distance moved one by 0.11 eV. No thicker slab of a metal was tested. A line also depends on its structure: bonds 0.02 Å shorter moved one molecule's Hf 4f by 0.22 eV.", "substrate": {"about": "Its own lines are of a hole in a supercell of 128 atoms of the bulk crystal, at the slab's calculated lattice. The scales' crystals have lattices of their own, so even a pure metal's line can differ a little from the one that sets its scale.", "doubt": "Ta's levels in the clean slab's middle lie 0.8 eV higher than the bulk's, from the Fermi level in r²SCAN. So the slab is probably too thin, or too distorted, and its lines and shifts may be off by as much.", "binding_energy_eV": {"Ta 4f7/2": {"r²SCAN": 24.02, "RPBE": 23.92, "PBEsol": 23.89}, "N 1s": {"r²SCAN": 398.42, "RPBE": 398.45, "PBEsol": 398.64}}, "clean_face's_work_function_eV": {"r²SCAN": 3.28, "RPBE": 3.18, "PBEsol": 3.49}}, "lines": [{"line": "N 1s", "atom": "N1", "which_is": "N bonded to 5 Ta", "atoms_like_it_with_itself": 4, "bond_lengths_ang": {"Ta": [2.15, 2.15, 2.15, 2.15, 2.69]}, "height_over_the_clean_face's_outermost_heavy_atom_ang": 0.0, "binding_energy_eV": {"r²SCAN": 397.65, "RPBE": 397.67, "PBEsol": 397.86}, "shifts": [{"from": "the substrate's own line", "eV": {"r²SCAN": -0.78, "RPBE": -0.78, "PBEsol": -0.78}, "initial-state_part_in_r²SCAN_eV": -0.6, "final-state_part_in_r²SCAN_eV": -0.18}], "in_r²SCAN": {"bader_charge_without_and_with_the_hole_e": [-1.62, -1.39], "correction_for_the_hole's_images_already_included_eV": 0.0}}, {"line": "Ta 4f7/2", "atom": "Ta2", "which_is": "Ta bonded to 5 N", "atoms_like_it_with_itself": 16, "bond_lengths_ang": {"N": [2.12, 2.15, 2.19, 2.2, 2.37]}, "height_over_the_clean_face's_outermost_heavy_atom_ang": -0.7, "binding_energy_eV": {"r²SCAN": 23.85, "RPBE": 23.68, "PBEsol": 23.64}, "shifts": [{"from": "the substrate's own line", "eV": {"r²SCAN": -0.18, "RPBE": -0.24, "PBEsol": -0.25}, "initial-state_part_in_r²SCAN_eV": -0.31, "final-state_part_in_r²SCAN_eV": 0.13}], "in_r²SCAN": {"bader_charge_without_and_with_the_hole_e": [1.77, 1.27], "correction_for_the_hole's_images_already_included_eV": 0.0}}, {"line": "N 1s", "atom": "N3", "which_is": "N bonded to 5 Ta", "atoms_like_it_with_itself": 12, "bond_lengths_ang": {"Ta": [2.21, 2.26, 2.26, 2.31, 2.31]}, "height_over_the_clean_face's_outermost_heavy_atom_ang": -0.6, "binding_energy_eV": {"r²SCAN": 397.33, "RPBE": 397.37, "PBEsol": 397.58}, "shifts": [{"from": "the substrate's own line", "eV": {"r²SCAN": -1.1, "RPBE": -1.08, "PBEsol": -1.05}, "initial-state_part_in_r²SCAN_eV": -0.97, "final-state_part_in_r²SCAN_eV": -0.13}], "in_r²SCAN": {"bader_charge_without_and_with_the_hole_e": [-1.73, -1.45], "range_of_the_like_atoms'_initial-state_shifts_from_this_one_eV": [-0.12, 0.14], "correction_for_the_hole's_images_already_included_eV": 0.0}}], "agreement_of_the_functionals": {"shifts_whose_sign_they_agree_on": 3, "shifts_whose_sign_they_disagree_on": 0, "their_mean_span": "0.04 eV, or 6% of the shifts' mean size"}, "structure": {"about": "In Å, with z along the outward normal. The atoms with lines are numbered, and the slab's nearest atoms follow.", "cell_ang": [[12.409, 0.0, 0.0], [0.0, 12.409, 0.0], [0.0, 0.0, 15.0]], "atoms": ["N1 0.00 0.00 0.00", "Ta2 7.60 7.87 -0.67", "N3 3.04 3.10 -0.55", "N 7.74 7.58 -2.77", "Ta -1.45 -1.44 -0.67", "Ta -1.45 1.43 -0.67", "Ta 1.41 -1.47 -0.70", "Ta 1.41 1.47 -0.70", "N 6.15 9.31 0.00", "N 6.21 6.20 -0.37", "N 9.27 9.31 -0.57", "Ta 2.86 3.10 -2.76", "Ta 4.75 1.63 -0.70", "Ta 4.75 4.58 -0.70", "Ta 1.41 4.73 -0.70", "N 9.29 6.20 -0.57", "Ta -0.12 0.00 -2.69", "Ta 6.27 9.31 -2.69", "Ta 4.75 7.83 -0.70", "Ta 7.60 10.74 -0.67", "Ta 9.14 9.31 -2.80", "N 4.58 1.74 -2.81", "N 4.58 4.46 -2.81", "Ta 6.03 6.20 -2.72", "N 3.11 0.00 -0.55", "N 3.11 6.20 -0.55", "N -0.06 3.10 -0.37"]}, "run_times": ["the ground state of a slab in VASP, in PBEsol and then RPBE and then r²SCAN (96 atoms): 1,591 s on 16 vCPUs (Intel Xeon).", "a core hole of a slab in VASP, in PBEsol and then RPBE and then r²SCAN, 3 runs (96 atoms): 1,480 to 1,772 s each on 16 vCPUs (AMD EPYC, Intel Xeon).", "the ground state of a crystal in VASP, in PBEsol and then RPBE and then r²SCAN (128 atoms): 7,561 s on 16 vCPUs (AMD EPYC).", "a core hole of a crystal in VASP, in PBEsol and then RPBE and then r²SCAN, 2 runs (128 atoms): 7,240 to 9,757 s each on 16 vCPUs (AMD EPYC)."]}